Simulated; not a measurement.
{"formula": "PdAuSb4", "space_group": "P2_1/c", "property": "plasma frequency and Fermi velocity", "method": {"name": "r²SCAN", "program": "The DFT code and BoltzTraP2 26.3.1", "known_error": "In our tests on 28 metals, its plasma frequencies missed the measured ones by 13% in the median and were mostly too high, most of all in the magnets Fe and FeSn, at 1.7 and 2.6 times the measured."}, "notes": ["BoltzTraP2 interpolated the bands from 200 irreducible k-points. The sums over the Fermi surface are at 300 K, without spin–orbit coupling. The plasma frequency is Drude's, unscreened. All electrons are taken to have one mean free path λ, which isn't calculated. Correlations that make electrons heavier are left out."], "values": {"plasma_frequency_eV": 4.07, "rms_fermi_velocity_1e5_m_per_s": 5.82, "resistivity_times_mean_free_path_1e-16_ohm_m2": 18.6, "lowest_plasma_frequency_eV": 3.92, "highest_plasma_frequency_eV": 4.18, "resistivity_times_mean_free_path_along_best_axis_1e-16_ohm_m2": 17.3, "resistivity_times_mean_free_path_along_worst_axis_1e-16_ohm_m2": 20.4}, "structure": {"cell": {"a": 6.625, "b": 6.626, "c": 6.624, "beta": 90.25}, "sites": [["Pd", "2a", 0, 0, 0], ["Au", "2d", 0.5, 0, 0.5], ["Sb", "4e", 0.1168, 0.1287, 0.3716], ["Sb", "4e", 0.3681, 0.6206, 0.3795]], "relaxed_in": "r²SCAN", "starting_structure": "a calculated one from the Alexandria database"}, "ground_state": {"method": "r²SCAN", "program": "dft", "energy_above_hull_meV_per_atom": 0, "magnetic_order": "none"}, "notes_on_the_results": {"notes": ["The plasma frequency is 4.18 eV along [10−1], 4.11 along b and 3.92 along [101], with a root mean square of 4.07. On their own k-mesh, these sums have 0.45 states per eV and atom at the Fermi level.", "The resistivity times λ is 17.3 × 10⁻¹⁶ Ω m² along [10−1], 18.4 along b and 20.4 along [101], with a harmonic mean of 18.6."]}, "run_times": {"this_property": ["r²SCAN single point with band energies, 3 runs (12 atoms, 150 k-points): from 15 s (bands at 78 k-points) to 32 s (bands at 320 k-points) on 16 vCPUs (AMD EPYC), summing to 68 s.", "BoltzTraP2, band interpolation and Boltzmann transport, 2 runs (12 atoms, 5 bands): 4 s (78 irreducible k-points) and 5 s (200 irreducible k-points) on 4 vCPUs (AMD EPYC).", "Together these used 19 vCPU-minutes."]}}